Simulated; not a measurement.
{"formula": "SrNi4Ge6", "space_group": "I-42m", "property": "optical response and colour of a metal", "method": {"name": "r²SCAN", "program": "dft", "known_error": "In our tests on 21 metals, its reflectance near 633 nm missed the measured one by 4 percentage points in the median, but by 19 to 28 in copper, TiN and AuAl₂, and in an earlier test by 38 in VN."}, "notes": ["The spectrum is that of independent particles, without local fields or spin–orbit coupling. The free electrons' damping isn't calculated, but taken as 0.1 eV. The transitions between bands are smeared by 0.1 eV, and their lifetimes, which would smooth peaks and dips, are left out.", "A reflectance is a flat surface's at normal incidence, and the colour is that of its mirror reflection in daylight. They and ε are means over polarisations. The film is free-standing and has that mean ε, and the sunlight is AM1.5G. The sphere is far smaller than the wavelength, and a value for a range is a mean over photon energy.", "The lowest plasmon is taken as the first energy at which ε₁ rises through zero with an ε₂ under 2, or under 5 if that zero is sharp. The strongest peak of energy loss can lie far higher. Over 8 eV ε₁ often grazes zero, so the plasmon can be many eV wide, and another zero could have counted. Its energy hasn't been tested against measurement."], "values": {"unscreened_plasma_energy_of_free_electrons_eV": 3.58, "least_unscreened_plasma_energy_over_polarisations_eV": 3.35, "polarisation_of_plasmon_and_onset": "none, as they are those of the mean ε", "lowest_plasmon_eV": 16.32, "interband_onset_eV": null, "reflectance_percent": {"450 nm": 57, "550 nm": 56, "633 nm": 55, "650 nm": 55}, "permittivity_at_633_nm": {"ε1": 3.7, "ε2": 25}, "interband_ε2": {"0.5 eV": 92, "0.75 eV": 47, "1 eV": 32, "1.25 eV": 20, "1.5 eV": 20, "2 eV": 25, "3 eV": 16, "5 eV": 8.7}, "colour_CIELAB": {"L*": 80, "a*": 0, "b*": 0, "C*": 1}, "sunlight_absorbed_by_an_opaque_piece_percent": 41, "daylight_through_a_10_nm_film_percent": 18, "width_of_hyperbolic_range_eV": 0.0, "absorption_of_a_small_sphere_in_water_um2_per_um3": {"400 to 700 nm": 12, "700 to 1350 nm": 5.4}, "mean_interband_ε2_from_800_to_2500_nm": 36}, "structure": {"cell": {"a": 6.38, "c": 8.707}, "sites": [["Sr", "2a", 0, 0, 0], ["Ni", "8i", 0.1585, 0.1585, 0.4001], ["Ge", "4c", 0, 0.5, 0], ["Ge", "8i", 0.1962, 0.1962, 0.6843]], "relaxed_in": "r²SCAN", "starting_structure": "a guess, made by putting other elements into a known structure and scaling its cell"}, "ground_state": {"method": "r²SCAN", "program": "dft", "energy_above_hull_meV_per_atom": 122, "magnetic_order": "none"}, "notes_on_the_results": {"notes": ["The free electrons' plasma energy is 3.58 eV (3.7 across c and 3.4 along c). The mean ε₁ first rises through zero at 1.35 eV, but with an ε₂ of 18 that is too damped to count as a plasmon. The lowest zero that is sharp, or has little loss, is the plasmon at 16.32 eV.", "Up to 8 eV, the mean ε₂ of the transitions between bands has a local peak of 27 at 1.8 eV. It is already over 1 at 0.3 eV, the lowest energy that is looked at, so no onset is given. A clear window, in which it stays under 1 just above the plasmon, is looked for only where the plasmon lies under 5 eV.", "At 633 nm, depending on the polarisation, it reflects 56% across c and 54% along c, a contrast of 3 points by the unrounded values.", "Between 0.5 and 5 eV, a small sphere of it in water absorbs with its most prominent peak at 1.40 eV, where its cross-section for each volume is 7.1 μm² per μm³ and ε is −1.8 + 18i for the polarisation that absorbs most. By 5 eV that cross-section has risen further, to 61. The sphere's plasmon needs ε₁ near −3.5 and a small ε₂.", "From 2.13 eV to 2.55 eV, ε₁ is negative for one polarisation and positive for another, and that is the widest of several such stretches. But to count as hyperbolic it has to be larger in size than ε₂ in both, and no such range is 0.05 eV wide. Within that stretch it comes nearest at 2.35 eV, where ε is −1.3 + 23i across c and 1.4 + 23i along c."]}, "run_times": {"this_property": ["r²SCAN single point with independent-particle optics (11 atoms, 7×7×7 k-mesh, 163 bands, k·p interpolation between the k-points): 1.9 min on 4 vCPUs (AMD EPYC)."]}}